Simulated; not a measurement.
{"material": "amorphous LaAlO₃", "defect": "Si in place of O", "method": "These results are calculated by density functional theory, in the hybrid HSE06 unless a key names another functional. The film is modelled by 6 periodic cells, with no surface, which were chosen from 8 for a low energy and a wide gap. First the learned potential PET-MAD-S 1.6 quenched them from the melt at about 60 K/ps, with springs to keep hot anions from pairing. r²SCAN then aged each by keeping whichever of over 100 local disturbances lowered it, and r²SCAN+rVV10 relaxed it to zero stress. Plain r²SCAN then relaxed its atoms once more. Each site is a random O atom of a cell. The film only relaxes about the defect, and isn't melted or annealed with it, so an impurity that was there during growth may be bonded otherwise. Our plane-wave PAW DFT code relaxed each charge at fixed volume and spin, first in r²SCAN (500 eV) from distorted starts and from the neighbouring charges' structures, and then in HSE06 (450 eV) from the best of those, at the k-point (¼, ¼, ¼), with Γ too for the band edges. Spin–orbit coupling and zero-point motion are left out. Charged cells have Kumagai and Oba's correction, and vertical levels that of Gake et al., both in our own code, with the film's dielectric constants from perturbation theory in r²SCAN, at Γ in one to three of its cells.", "known_error": "In our tests, mostly on vacancies, H and main-group guests in oxides and nitrides, a site's thermodynamic level in HSE06 moved by 0.05 eV in VASP at the same structures (root mean square), by 0.2 in a cell four times as large, and by 0.2 with 60% more starts, which moved a mean of six sites by 0.1. Most hardly moved, and a few by 1 eV or more. Those starts moved HSE06's vertical levels by 0.4 eV, and formation energies in both HSE06 and r²SCAN by 0.2, apart from two sites in Si₃N₄. Where we compared them, HSE06's gaps of such cells lay from about 1.5 eV under measured ones (SiO₂ and AlN) to about 1 over (Nb₂O₅), so whether a level near an edge is in a real film's gap isn't settled.", "check_against_measurements": "In HSE06, eleven vertical levels in amorphous oxides were 0.9 eV from measured absorption, photoemission and detrapping energies (root mean square), which misses our bar of 0.6, though an absorption also has the attraction that these leave out. The error in a change was 1.2 eV, against 2.1 for predicting none. HSE06's thermodynamic levels in two silicate glasses failed against redox potentials in melts: under 80% of pairs were in order, and changes were worse than predicting none. A melt compensates each charge and these cells don't, and the errors follow the defect's charge, by about 1 eV for each unit.", "definitions": "A level is the Fermi level at which two relaxed charges are equal in energy, whatever barrier lies between them. A vertical level keeps the atoms of its first charge, and has no attraction between electron and hole. Each method's edges are its own highest filled and lowest empty levels of the same cell with nothing added. They can be tail states, and they and the film's own traps can lie on the miscoordinated atoms that a fast quench leaves. U is the level at which a charge gains an electron less that at which it loses one. It is given only at sites where every carrier is on or beside the defect, so its mean needn't be the difference of the mean levels. A carrier counts as spread if under about half of it lies in a sphere of 15 atoms' volume. So small a cell can't hold a shallow, hydrogen-like state. A state with no unpaired electron is spin-restricted. Each method has its own state of each charge, which is the lowest that it found, except that one with a spread carrier has to be 0.7 eV lower to count, and one with a carrier trapped elsewhere 0.5 eV. Charges that weren't tried can be lower, as the film itself can trap further carriers. A bond is any contact within 0.45 Å of the covalent radii's sum that no third atom bridges at over 80°. Formation energies have the Fermi level at the method's own valence edge, and exchange atoms with Si and O₂ molecules. They leave out what the glass itself gained, where undoing the defect shows a gain. An atom's spin or share is that in its Voronoi cell.", "charges_tried": ["+2", "+1", "0", "−1", "−2"], "site": "6 of 6", "place_angstrom": [6.34, 4.17, 9.41], "bonds_of_the_O_that_was_there_in_r2scan": "Al at 1.75, Al at 1.86, La at 2.39, La at 2.51 Å", "the_host_cells_atoms_by_number_of_bonds_in_r2scan": {"Al": {"4": 16, "5": 5}, "La": {"6": 9, "7": 7, "8": 5}, "O": {"3": 21, "4": 41, "5": 1}}, "structure_before_relaxing_made_from_the_r2scan_host": {"lattice_angstrom": [[11.279, -0.109, -0.594], [-0.114, 11.239, 0.121], [-0.589, 0.108, 11.997]], "positions_angstrom": {"Al1": [9.94, 8.57, 10.46], "Al2": [1.31, 3.86, 5.98], "Al3": [10.45, 3.43, 3.3], "Al4": [5.85, 9.24, 1.19], "Al5": [0.14, 8.69, 5.21], "Al6": [9.59, 3.07, 6.33], "Al7": [3.1, 6.09, 8.29], "Al8": [7.46, 5.96, 12.18], "Al9": [9.51, 1.26, 1.74], "Al10": [6.97, 2.63, 9.95], "Al11": [7.73, 1.95, 4.01], "Al12": [1.02, 6.56, 10.64], "Al13": [4.09, 8.03, -1.28], "Al14": [3.2, 5.83, 5.51], "Al15": [5.57, 4.39, 4.13], "Al16": [6.9, 6.48, 2.33], "Al17": [8.65, 10.23, 0.07], "Al18": [3.39, 0.26, 1.31], "Al19": [0.38, 6.06, 7.49], "Al20": [2.9, 1.43, 7.67], "Al21": [5.07, 5.32, 10.15], "La22": [3.29, 6.24, 1.86], "La23": [3.0, 9.24, 7.44], "La24": [2.47, 3.36, 10.62], "La25": [6.49, 8.39, 9.4], "La26": [5.67, 3.47, 7.23], "La27": [9.36, 8.52, 7.25], "La28": [5.06, 0.09, 10.19], "La29": [9.08, 5.77, 5.07], "La30": [-0.38, 6.76, 2.0], "La31": [3.41, 9.26, 3.7], "La32": [6.19, -0.03, 6.46], "La33": [8.96, 0.56, 8.91], "La34": [5.91, 2.95, 1.12], "La35": [8.55, 9.72, 3.63], "La36": [10.47, 3.39, 11.4], "La37": [0.28, 0.66, 5.88], "La38": [0.44, 10.24, 2.09], "La39": [1.14, 11.13, 10.22], "La40": [2.35, 2.95, 2.93], "La41": [5.87, 7.34, 5.69], "La42": [8.49, 5.42, 9.06], "O43": [10.05, 6.24, 7.57], "O44": [7.8, 10.11, 7.71], "O45": [4.28, 4.52, 11.52], "O46": [10.02, 9.05, 0.05], "O47": [1.57, 4.68, 1.62], "O48": [5.45, 8.87, -0.49], "O49": [0.56, 2.77, 4.67], "O50": [4.42, 1.54, 6.82], "O51": [10.55, 2.68, 1.72], "O52": [10.29, 0.15, 2.89], "O53": [5.69, 7.78, 2.22], "O54": [6.78, 5.72, 3.92], "O55": [6.08, 1.93, 11.24], "O56": [4.24, 6.98, 9.54], "O57": [7.68, 0.33, 4.65], "O58": [6.68, 1.51, 8.58], "O59": [2.32, 4.55, 4.65], "O60": [10.34, 9.75, 5.46], "O61": [2.46, 0.36, 2.83], "O62": [4.8, 9.48, 5.58], "O63": [2.11, 10.65, 0.44], "O64": [2.74, 9.44, 9.84], "O65": [7.03, 6.85, 7.61], "O66": [8.15, 7.94, 5.11], "O67": [3.2, 1.43, 9.42], "O68": [1.76, 11.21, 7.68], "O69": [3.74, 1.91, 0.81], "O70": [6.9, 5.05, 1.28], "O71": [7.93, 1.84, 2.27], "O72": [5.0, 10.03, 8.38], "O73": [-0.17, 7.5, 11.46], "O74": [1.76, 8.05, 2.31], "O75": [3.71, 7.02, 6.89], "O76": [9.73, 0.44, 0.22], "O77": [6.35, 2.88, 4.53], "O78": [10.95, 4.28, 6.1], "O79": [9.6, 5.23, -0.3], "O80": [10.29, 5.15, 3.21], "O81": [9.19, 2.9, 4.52], "O82": [7.48, 9.91, 1.35], "O83": [4.47, 4.18, 2.79], "O84": [6.51, 6.32, 10.75], "O85": [10.36, 9.87, 9.31], "O86": [1.48, 6.78, 8.87], "O87": [7.29, 10.44, 10.52], "O88": [0.49, 1.96, 10.84], "O89": [10.61, 8.47, 3.05], "O90": [1.66, 9.57, 5.23], "O91": [8.7, 2.83, 9.94], "O92": [10.01, 1.5, 6.92], "O93": [2.48, 7.03, 11.57], "O94": [4.65, 10.42, 1.75], "O95": [8.7, 7.77, 9.56], "O96": [3.88, 4.6, 8.82], "O97": [0.07, 7.25, 6.17], "O98": [4.83, 4.97, 5.63], "O99": [0.63, 4.86, 10.64], "O100": [8.22, 4.0, 6.88], "O101": [8.39, 7.03, 1.53], "O102": [3.68, 6.97, 4.21], "O103": [1.99, 5.31, 6.94], "O104": [1.78, 2.51, 6.96], "Si105": [6.34, 4.17, 9.41]}}, "gap_in_hse06_ev": 5.2, "gap_in_r2scan_ev": 4.15, "levels": [{"charges": "+2/+1", "above_valence_edge_in_hse06_ev": 4.33, "below_conduction_edge_in_hse06_ev": 0.87, "above_valence_edge_in_r2scan_ev": 3.67, "notes_on_hse06": ["Here a carrier lies mainly on the film's atoms beyond the defect's first neighbours at charge +1, in a trap that the film has anyway or that the defect made."]}, {"charges": "+1/0", "above_valence_edge_in_hse06_ev": 3.97, "below_conduction_edge_in_hse06_ev": 1.23, "above_valence_edge_in_r2scan_ev": 3.22, "notes_on_hse06": ["Here neither charge is the lowest anywhere in the gap.", "Here a carrier lies mainly on the film's atoms beyond the defect's first neighbours at charge +1, in a trap that the film has anyway or that the defect made."]}, {"charges": "0/−1", "above_valence_edge_in_hse06_ev": 4.29, "below_conduction_edge_in_hse06_ev": 0.91, "above_valence_edge_in_r2scan_ev": 3.62, "notes_on_hse06": ["Here neither charge is the lowest anywhere in the gap."]}, {"charges": "−1/−2", "above_valence_edge_in_hse06_ev": 2.75, "below_conduction_edge_in_hse06_ev": 2.45, "above_valence_edge_in_r2scan_ev": 2.07}, {"charges": "+2/0", "above_valence_edge_in_hse06_ev": 4.15, "below_conduction_edge_in_hse06_ev": 1.05, "above_valence_edge_in_r2scan_ev": 3.45}, {"charges": "0/−2", "above_valence_edge_in_hse06_ev": 3.52, "below_conduction_edge_in_hse06_ev": 1.68, "above_valence_edge_in_r2scan_ev": 2.85}, {"charges": "+2/−2", "above_valence_edge_in_hse06_ev": 3.83, "below_conduction_edge_in_hse06_ev": 1.37, "above_valence_edge_in_r2scan_ev": 3.15}], "vertical_levels": [{"from_charge": "0", "to_charge": "+1", "above_valence_edge_in_hse06_ev": 2.16, "below_conduction_edge_in_hse06_ev": 3.04}, {"from_charge": "0", "to_charge": "−1", "above_valence_edge_in_hse06_ev": 5.53, "below_conduction_edge_in_hse06_ev": -0.32, "notes_on_hse06": ["Here it lies within the conduction band."]}, {"from_charge": "−1", "to_charge": "0", "above_valence_edge_in_hse06_ev": 1.09, "below_conduction_edge_in_hse06_ev": 4.12}, {"from_charge": "−1", "to_charge": "−2", "above_valence_edge_in_hse06_ev": 3.71, "below_conduction_edge_in_hse06_ev": 1.49}, {"from_charge": "−2", "to_charge": "−1", "above_valence_edge_in_hse06_ev": 1.59, "below_conduction_edge_in_hse06_ev": 3.61}], "u_by_charge_in_hse06_ev": {"−1": -1.54}, "states_in_hse06": [{"charge": "+2", "unpaired_electrons": 0, "carriers": "on or beside the defect", "lowest_of_the_charges_tried_at_fermi_levels": "below 3.83 eV", "formation_energy_in_r2scan_ev": 2.07, "correction_included_in_hse06_ev": 0.51, "bonds_of_the_added_Si": "O at 1.69, O at 1.70, Al at 2.48, Al at 2.69 Å", "new_bonds_between_anions": ["O70–Si105 at 1.70 Å", "O84–Si105 at 1.69 Å"], "unpaired_electrons_tried_in_either_method": [0, 2], "starts": {"HSE06": 2, "r²SCAN": 16}, "largest_force_ev_per_angstrom": 0.038, "relaxed_positions_of_atoms_that_moved_over_0.15_angstrom": {"Al1": [9.63, 8.93, 10.1], "Al3": [10.44, 3.23, 3.24], "Al4": [5.69, 9.19, 1.27], "Al5": [0.28, 8.79, 5.33], "Al6": [9.78, 3.0, 6.15], "Al8": [8.66, 7.42, 12.68], "Al9": [9.35, 1.37, 1.2], "Al10": [7.28, 2.73, 10.9], "Al11": [7.79, 1.92, 3.85], "Al12": [0.76, 6.98, 10.45], "Al16": [6.83, 6.62, 2.51], "Al17": [8.38, 10.44, 0.07], "Al19": [0.42, 6.11, 7.26], "Al20": [3.01, 1.48, 7.85], "Al21": [4.55, 5.35, 10.37], "La22": [3.76, 6.17, 1.46], "La23": [3.34, 9.26, 7.41], "La24": [2.0, 3.16, 10.88], "La25": [6.38, 8.05, 9.79], "La26": [5.98, 3.72, 7.56], "La27": [8.81, 9.38, 7.17], "La28": [5.34, 0.5, 9.77], "La29": [9.18, 6.01, 4.84], "La30": [0.99, 6.44, 3.37], "La32": [6.17, 0.14, 5.98], "La33": [9.25, 1.48, 8.88], "La34": [5.74, 2.87, 1.26], "La35": [8.68, 9.61, 3.34], "La36": [10.18, 4.64, 12.07], "La37": [0.7, 0.56, 5.91], "La38": [0.53, 9.39, 1.46], "La39": [1.06, 10.99, 10.08], "La41": [5.89, 7.31, 6.01], "La42": [8.91, 5.46, 8.77], "O43": [10.01, 6.45, 7.04], "O44": [7.72, 11.32, 7.52], "O45": [3.73, 4.65, 11.75], "O46": [9.48, 8.89, -0.24], "O47": [1.72, 4.65, 1.63], "O48": [5.32, 8.21, -0.14], "O50": [4.71, 1.26, 7.47], "O51": [10.59, 2.54, 1.62], "O52": [9.78, -0.33, 1.38], "O53": [5.59, 7.88, 2.53], "O55": [5.68, 1.96, 11.42], "O56": [4.06, 6.95, 9.6], "O57": [7.82, 0.24, 4.31], "O58": [6.84, 2.33, 9.2], "O59": [2.16, 4.59, 4.61], "O63": [2.02, 10.74, 0.32], "O64": [3.23, 9.64, 9.79], "O65": [6.72, 5.9, 7.86], "O66": [8.03, 8.08, 5.21], "O67": [3.01, 1.56, 9.61], "O68": [1.97, 11.21, 7.78], "O69": [3.51, 1.94, 0.93], "O70": [6.48, 5.48, 1.21], "O71": [7.95, 2.01, 2.12], "O72": [5.93, 8.96, 7.78], "O73": [0.0, 8.53, 10.85], "O74": [2.21, 8.03, 2.1], "O76": [8.81, 1.09, -0.46], "O77": [6.34, 2.7, 4.51], "O79": [10.88, 6.79, 0.8], "O80": [10.33, 4.94, 3.04], "O82": [7.29, 9.86, 1.34], "O84": [7.9, 6.28, 11.55], "O85": [9.9, 10.43, 9.23], "O86": [1.39, 6.79, 8.73], "O87": [6.83, 10.22, 10.59], "O88": [0.23, 1.87, 10.4], "O89": [11.0, 8.62, 3.07], "O90": [1.83, 9.55, 5.53], "O91": [8.82, 3.59, 10.4], "O92": [10.46, 1.53, 6.74], "O93": [2.19, 7.16, 11.43], "O95": [8.63, 7.93, 9.11], "O97": [0.36, 7.07, 5.72], "O99": [-0.18, 5.53, 10.66], "O100": [8.52, 3.62, 7.18], "O101": [8.41, 7.33, 2.23], "O102": [3.37, 6.89, 4.23], "O104": [2.18, 2.43, 6.69], "Si105": [6.61, 5.2, 11.72]}}, {"charge": "+1", "unpaired_electrons": 1, "carriers": "some trapped elsewhere in the film", "formation_energy_in_r2scan_ev": 5.73, "correction_included_in_hse06_ev": 0.15, "bonds_of_the_added_Si": "O at 1.69, O at 1.72, Al at 2.40, Al at 2.69 Å", "new_bonds_between_anions": ["O70–Si105 at 1.72 Å", "O84–Si105 at 1.69 Å"], "atoms_with_most_spin": [{"atom": "La26", "spin": 0.26, "from_the_added_atom_angstrom": 4.3, "bonds": "O at 2.30, O at 2.37, O at 2.48, O at 2.59, O at 2.62 Å"}, {"atom": "La42", "spin": 0.14, "from_the_added_atom_angstrom": 3.7, "bonds": "O at 2.27, O at 2.48, O at 2.48, O at 2.49, O at 2.52, O at 2.59, O at 3.04 Å"}, {"atom": "Si105", "spin": 0.12}], "other_minima": [{"uncorrected_energy_over_this_in_hse06_ev": 0.07, "unpaired_electrons": 1}, {"uncorrected_energy_over_this_in_hse06_ev": 0.68, "unpaired_electrons": 1, "carriers": "on or beside the defect"}], "unpaired_electrons_tried_in_either_method": [1, 3], "starts": {"HSE06": 3, "r²SCAN": 22}, "largest_force_ev_per_angstrom": 0.033, "relaxed_positions_of_atoms_that_moved_over_0.15_angstrom": {"Al1": [9.63, 8.9, 10.07], "Al2": [1.4, 3.73, 5.99], "Al3": [10.44, 3.25, 3.26], "Al4": [5.7, 9.23, 1.31], "Al5": [0.29, 8.76, 5.37], "Al6": [9.88, 2.94, 6.19], "Al8": [8.66, 7.42, 12.65], "Al9": [9.39, 1.38, 1.17], "Al10": [7.25, 2.75, 10.84], "Al11": [7.84, 1.95, 3.8], "Al12": [0.79, 6.97, 10.46], "Al16": [6.85, 6.64, 2.48], "Al17": [8.38, 10.47, 0.06], "Al18": [3.24, 0.24, 1.34], "Al19": [0.48, 6.09, 7.28], "Al20": [2.94, 1.34, 7.85], "Al21": [4.59, 5.37, 10.36], "La22": [3.74, 6.18, 1.48], "La23": [3.42, 9.38, 7.4], "La24": [1.98, 3.16, 10.88], "La25": [6.39, 8.06, 9.86], "La26": [6.13, 3.94, 7.6], "La27": [8.69, 9.32, 7.17], "La28": [5.29, 0.49, 9.81], "La29": [9.01, 5.93, 5.11], "La30": [0.92, 6.43, 3.42], "La32": [6.18, 0.33, 5.88], "La33": [9.21, 1.46, 8.85], "La34": [5.76, 2.93, 1.25], "La35": [8.73, 9.6, 3.33], "La36": [10.16, 4.63, 12.1], "La37": [0.66, 0.51, 5.86], "La38": [0.54, 9.36, 1.45], "La39": [0.99, 10.98, 10.09], "La42": [8.98, 5.43, 8.81], "O43": [10.12, 6.45, 7.13], "O44": [7.69, 11.32, 7.43], "O45": [3.7, 4.67, 11.72], "O46": [9.47, 8.89, -0.26], "O48": [5.31, 8.28, -0.11], "O50": [4.52, 0.66, 7.51], "O51": [10.64, 2.53, 1.63], "O52": [9.82, -0.32, 1.33], "O53": [5.62, 7.92, 2.56], "O55": [5.65, 2.01, 11.4], "O56": [4.09, 6.99, 9.62], "O57": [7.87, 0.26, 4.23], "O58": [6.8, 2.28, 9.15], "O59": [2.15, 4.61, 4.62], "O62": [4.84, 9.68, 5.47], "O64": [3.27, 9.68, 9.8], "O65": [7.3, 5.78, 6.87], "O66": [8.04, 8.09, 5.11], "O67": [2.98, 1.59, 9.58], "O68": [1.78, 11.15, 7.83], "O69": [3.5, 1.95, 0.93], "O70": [6.5, 5.48, 1.21], "O71": [8.02, 2.08, 2.07], "O72": [6.12, 8.73, 7.73], "O73": [-0.01, 8.51, 10.83], "O74": [2.22, 8.0, 2.12], "O76": [8.78, 1.1, -0.48], "O77": [6.35, 2.69, 4.41], "O78": [11.09, 4.25, 6.04], "O79": [10.89, 6.81, 0.8], "O80": [10.3, 4.94, 3.05], "O82": [7.29, 9.93, 1.33], "O84": [7.93, 6.26, 11.53], "O85": [9.85, 10.39, 9.21], "O87": [6.84, 10.24, 10.58], "O88": [0.21, 1.85, 10.43], "O89": [11.08, 8.64, 3.08], "O90": [1.84, 9.55, 5.56], "O91": [8.84, 3.55, 10.42], "O92": [10.53, 1.45, 6.74], "O93": [2.2, 7.21, 11.45], "O95": [8.62, 7.87, 9.13], "O97": [0.4, 7.05, 5.76], "O98": [4.79, 4.8, 5.7], "O99": [-0.14, 5.5, 10.7], "O100": [8.69, 3.46, 7.33], "O101": [8.39, 7.39, 2.16], "O102": [3.44, 6.9, 4.25], "O103": [2.1, 5.17, 6.99], "O104": [2.28, 2.36, 6.64], "Si105": [6.6, 5.23, 11.68]}}, {"charge": "0", "unpaired_electrons": 0, "carriers": "on or beside the defect", "formation_energy_in_r2scan_ev": 8.96, "bonds_of_the_added_Si": "O at 1.74, Al at 2.36, Al at 2.48, La at 3.06, La at 3.18, La at 3.27, La at 3.32 Å", "new_bonds_between_anions": ["O84–Si105 at 1.74 Å"], "other_minima": [{"uncorrected_energy_over_this_in_hse06_ev": 0.47, "unpaired_electrons": 0, "carriers": "some trapped elsewhere in the film"}], "unpaired_electrons_tried_in_either_method": [0, 2], "starts": {"HSE06": 2, "r²SCAN": 27}, "largest_force_ev_per_angstrom": 0.016, "relaxed_positions_of_atoms_that_moved_over_0.15_angstrom": {"Al1": [9.59, 8.81, 10.09], "Al2": [1.4, 3.73, 5.99], "Al3": [10.42, 3.2, 3.26], "Al4": [5.69, 9.27, 1.33], "Al5": [0.27, 8.75, 5.34], "Al6": [9.88, 2.92, 6.18], "Al8": [8.56, 7.3, 12.6], "Al9": [9.29, 1.34, 1.2], "Al10": [7.32, 2.64, 10.71], "Al11": [7.78, 1.93, 3.81], "Al12": [0.82, 6.91, 10.5], "Al13": [4.0, 8.17, -1.19], "Al15": [5.57, 4.21, 4.31], "Al16": [6.68, 6.64, 2.5], "Al17": [8.36, 10.43, 0.02], "Al18": [3.18, 0.25, 1.3], "Al19": [0.47, 6.09, 7.26], "Al20": [2.92, 1.32, 7.85], "Al21": [4.45, 5.42, 10.45], "La22": [3.65, 6.16, 1.54], "La23": [3.41, 9.39, 7.38], "La24": [1.84, 3.12, 10.86], "La25": [6.36, 8.06, 9.81], "La26": [6.14, 3.97, 7.67], "La27": [8.76, 9.12, 7.14], "La28": [5.21, 0.46, 9.89], "La29": [8.94, 5.84, 5.1], "La30": [0.85, 6.39, 3.43], "La32": [6.25, 0.26, 5.97], "La33": [9.23, 1.33, 8.79], "La34": [5.73, 3.25, 1.04], "La35": [8.62, 9.53, 3.29], "La36": [10.13, 4.56, 12.13], "La37": [0.65, 0.49, 5.84], "La38": [0.44, 9.33, 1.48], "La39": [0.98, 10.88, 10.09], "La40": [2.37, 2.79, 2.96], "La42": [9.1, 5.35, 8.81], "O43": [10.1, 6.5, 7.08], "O44": [7.86, 11.17, 7.33], "O45": [3.46, 4.69, 11.68], "O46": [9.39, 8.81, -0.27], "O48": [5.33, 8.33, -0.11], "O50": [4.5, 0.61, 7.53], "O51": [10.57, 2.47, 1.65], "O52": [9.78, -0.36, 1.36], "O53": [5.65, 8.11, 2.7], "O54": [6.72, 5.59, 3.97], "O55": [5.71, 2.02, 11.38], "O56": [4.02, 7.03, 9.65], "O57": [7.79, 0.23, 4.16], "O58": [6.85, 2.09, 9.05], "O59": [2.14, 4.61, 4.63], "O62": [4.81, 9.68, 5.49], "O63": [1.96, 10.67, 0.35], "O64": [3.26, 9.7, 9.81], "O65": [7.26, 5.79, 6.92], "O67": [2.95, 1.59, 9.58], "O68": [1.76, 11.12, 7.81], "O69": [3.4, 1.95, 0.85], "O70": [5.88, 5.62, 1.39], "O71": [7.93, 2.14, 2.08], "O72": [6.1, 8.74, 7.7], "O73": [-0.07, 8.39, 10.87], "O74": [2.12, 8.03, 2.21], "O76": [8.77, 1.02, -0.47], "O77": [6.44, 2.69, 4.7], "O79": [10.8, 6.74, 0.82], "O80": [10.24, 4.9, 3.08], "O82": [7.26, 9.98, 1.31], "O83": [4.46, 3.82, 3.02], "O84": [7.97, 6.1, 11.43], "O85": [9.86, 10.28, 9.22], "O87": [6.83, 10.22, 10.53], "O88": [0.18, 1.7, 10.35], "O89": [10.96, 8.58, 3.09], "O90": [1.82, 9.55, 5.51], "O91": [9.01, 3.36, 10.42], "O92": [10.56, 1.45, 6.72], "O93": [2.19, 7.28, 11.51], "O94": [4.45, 10.45, 1.68], "O95": [8.59, 7.77, 9.14], "O97": [0.46, 7.05, 5.75], "O98": [4.77, 4.79, 5.76], "O99": [-0.02, 5.39, 10.74], "O100": [8.69, 3.47, 7.31], "O101": [8.24, 7.3, 2.07], "O102": [3.52, 6.87, 4.24], "O103": [2.09, 5.16, 7.0], "O104": [2.27, 2.35, 6.63], "Si105": [6.75, 5.05, 10.75]}}, {"charge": "−1", "unpaired_electrons": 1, "carriers": "on or beside the defect", "formation_energy_in_r2scan_ev": 12.58, "correction_included_in_hse06_ev": -0.02, "bonds_of_the_added_Si": "Al at 2.40, Al at 2.50, Al at 2.54, La at 3.06, La at 3.15, La at 3.22 Å", "atoms_with_most_spin": [{"atom": "Si105", "spin": 0.59}], "other_minima": [{"uncorrected_energy_over_this_in_hse06_ev": 0.1, "unpaired_electrons": 1}], "unpaired_electrons_tried_in_either_method": [1], "starts": {"HSE06": 2, "r²SCAN": 24}, "largest_force_ev_per_angstrom": 0.027, "relaxed_positions_of_atoms_that_moved_over_0.15_angstrom": {"Al7": [2.87, 6.13, 8.22], "Al8": [7.37, 5.79, 11.77], "Al9": [9.3, 1.21, 1.77], "Al10": [7.1, 2.9, 10.07], "Al12": [0.95, 6.59, 10.45], "Al13": [3.82, 8.31, -1.27], "Al16": [7.09, 6.66, 2.01], "Al17": [8.52, 10.12, 0.07], "Al19": [0.3, 6.14, 7.18], "Al21": [3.98, 5.82, 10.6], "La22": [3.37, 6.02, 1.9], "La24": [2.27, 3.28, 11.0], "La25": [6.32, 8.3, 9.71], "La26": [6.02, 3.27, 7.09], "La27": [9.05, 8.71, 7.25], "La28": [5.15, 0.36, 10.19], "La29": [9.08, 5.96, 4.6], "La30": [-0.49, 6.99, 2.02], "La31": [3.23, 9.09, 3.67], "La32": [6.19, -0.34, 6.54], "La33": [9.05, 0.79, 8.96], "La34": [6.02, 3.06, 1.18], "La36": [10.43, 3.5, 11.66], "La38": [0.27, 10.57, 1.92], "La40": [2.56, 2.75, 3.02], "La42": [9.21, 5.35, 9.05], "O43": [9.95, 6.41, 7.2], "O44": [8.13, 10.78, 7.52], "O45": [4.0, 4.79, 12.0], "O47": [1.9, 4.08, 1.32], "O48": [5.12, 9.15, -0.48], "O50": [4.56, 1.46, 7.0], "O51": [10.36, 2.59, 1.72], "O53": [5.58, 7.67, 2.12], "O55": [6.24, 2.1, 11.35], "O56": [4.03, 7.32, 9.53], "O57": [7.54, 0.24, 4.64], "O58": [6.76, 1.71, 8.77], "O62": [4.67, 9.4, 5.51], "O64": [2.25, 9.38, 9.75], "O65": [6.71, 8.33, 7.46], "O67": [3.11, 1.58, 9.51], "O69": [3.95, 1.73, 0.82], "O70": [7.3, 5.01, 1.27], "O71": [7.77, 1.81, 2.33], "O72": [4.86, 10.13, 8.61], "O73": [-0.15, 7.61, 11.28], "O74": [1.83, 7.64, 2.22], "O76": [9.59, 0.35, 0.28], "O77": [6.46, 2.93, 4.68], "O78": [10.98, 4.34, 5.92], "O79": [9.69, 5.43, -0.31], "O80": [10.48, 5.06, 2.98], "O83": [4.58, 4.02, 2.89], "O84": [6.75, 7.38, 12.12], "O85": [10.22, 9.99, 9.4], "O86": [1.27, 6.86, 8.66], "O88": [0.35, 1.96, 11.07], "O89": [10.93, 8.82, 2.91], "O90": [1.72, 9.62, 5.38], "O91": [8.83, 3.01, 10.02], "O92": [10.25, 1.67, 6.95], "O93": [2.51, 6.89, 11.38], "O94": [4.55, 10.25, 1.95], "O96": [3.12, 4.87, 9.39], "O97": [0.17, 7.17, 5.75], "O99": [0.27, 4.97, 10.51], "O100": [8.33, 3.93, 7.01], "O101": [8.66, 7.26, 2.6], "O104": [1.94, 2.5, 6.8], "Si105": [6.22, 5.09, 9.66]}}, {"charge": "−2", "unpaired_electrons": 0, "lowest_of_the_charges_tried_at_fermi_levels": "above 3.83 eV", "formation_energy_in_r2scan_ev": 14.65, "correction_included_in_hse06_ev": 0.19, "bonds_of_the_added_Si": "Al at 2.33, Al at 2.38, Al at 2.46, La at 2.91, La at 3.06, La at 3.12 Å", "unpaired_electrons_tried_in_either_method": [0], "starts": {"HSE06": 1, "r²SCAN": 11}, "largest_force_ev_per_angstrom": 0.041, "relaxed_positions_of_atoms_that_moved_over_0.15_angstrom": {"Al1": [9.8, 8.61, 10.38], "Al6": [9.7, 3.14, 6.24], "Al7": [2.88, 6.11, 8.26], "Al8": [7.38, 5.79, 11.72], "Al9": [9.28, 1.22, 1.77], "Al10": [7.09, 2.92, 10.08], "Al12": [0.95, 6.58, 10.51], "Al13": [3.81, 8.2, -1.24], "Al16": [7.11, 6.66, 1.99], "Al17": [8.52, 10.11, 0.07], "Al19": [0.32, 6.16, 7.17], "Al21": [4.29, 5.53, 10.43], "La22": [3.37, 6.02, 1.83], "La24": [2.23, 3.29, 10.99], "La25": [6.31, 8.26, 9.69], "La26": [6.06, 3.31, 7.12], "La27": [9.04, 8.75, 7.25], "La28": [5.18, 0.34, 10.19], "La29": [9.08, 5.96, 4.63], "La30": [-0.5, 6.98, 2.02], "La31": [3.23, 9.07, 3.67], "La32": [6.2, -0.32, 6.56], "La33": [9.08, 0.83, 8.97], "La34": [6.01, 3.08, 1.14], "La36": [10.42, 3.48, 11.66], "La38": [0.26, 10.59, 1.93], "La40": [2.59, 2.75, 3.03], "La42": [9.28, 5.41, 9.06], "O43": [9.95, 6.44, 7.15], "O44": [8.17, 10.84, 7.49], "O45": [3.93, 4.77, 11.97], "O47": [1.89, 4.06, 1.35], "O48": [5.14, 9.1, -0.5], "O50": [4.57, 1.48, 7.02], "O51": [10.35, 2.59, 1.73], "O52": [10.14, 0.2, 2.91], "O53": [5.59, 7.65, 2.1], "O55": [6.29, 2.06, 11.36], "O56": [4.01, 7.16, 9.6], "O57": [7.53, 0.24, 4.62], "O58": [6.77, 1.71, 8.79], "O62": [4.67, 9.41, 5.51], "O64": [2.3, 9.32, 9.75], "O65": [6.7, 8.46, 7.43], "O67": [3.11, 1.56, 9.53], "O69": [3.95, 1.72, 0.84], "O70": [7.29, 5.02, 1.24], "O71": [7.75, 1.83, 2.33], "O72": [4.84, 10.13, 8.6], "O73": [-0.28, 7.53, 11.21], "O74": [1.79, 7.62, 2.26], "O76": [9.58, 0.35, 0.29], "O77": [6.46, 2.94, 4.69], "O78": [11.0, 4.35, 5.92], "O79": [9.71, 5.4, -0.27], "O80": [10.47, 5.05, 3.0], "O83": [4.6, 4.04, 2.88], "O84": [6.81, 7.4, 12.12], "O85": [10.24, 10.01, 9.4], "O86": [1.26, 6.81, 8.7], "O88": [0.32, 1.91, 11.06], "O89": [10.91, 8.84, 2.91], "O90": [1.72, 9.64, 5.37], "O91": [8.84, 3.01, 10.04], "O92": [10.3, 1.68, 6.95], "O94": [4.55, 10.23, 1.93], "O95": [8.61, 7.74, 9.44], "O96": [3.15, 4.75, 9.33], "O97": [0.22, 7.19, 5.74], "O99": [0.34, 4.93, 10.57], "O100": [8.36, 3.93, 6.99], "O101": [8.67, 7.26, 2.61], "O104": [1.95, 2.5, 6.81], "Si105": [6.42, 5.14, 9.55]}}]}